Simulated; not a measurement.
{"formula": "Tl3Cu3Ta2S8", "space_group": "C2", "property": "point defect", "of": {"defect": "Pb on Tl's site", "site": ["Tl", "4c", 0.1785, 0.5091, 0.2071]}, "method": {"name": "r²SCAN+rVV10 supercell at one k-point, searched from several starting structures in PBEsol, corrected for its size, and set against HSE06's band edges", "program": "VASP 6.6.1, with our DFT code for the band edges and the permittivity, and pydefect 0.10.1 for the correction"}, "notes": ["Charges from +1 to −3 were calculated, in a supercell of 64 atoms whose images lie 11.7 Å apart. There, at one mean-value k-point, away from Γ, VASP relaxed 21 defect structures with PBEsol, and then, with r²SCAN+rVV10, the best at each charge that the defect held. A relaxation stops, often at its first step in the second functional, once it is predicted to gain under 4 meV more in the first or 8 meV in the second, and that gain is counted. One that runs out of steps may have up to 50 meV left. The size correction (after Kumagai and Oba) uses a static permittivity of 13.4 to 18.8 by axis. Of two sites it is on the one that is lowest at a charge of +1, by 0.19 eV in PBEsol. Its other charges were started only there, and on another site its levels may differ.", "Spin–orbit coupling is left out, and could move a level in the 6p shell of Pb by half an eV or more, though hardly one in its 6s shell.", "The remaining notes are on the crystal's structure and ground state.", "r²SCAN+rVV10 puts Cu's and Ag's filled d levels too high, so such a compound's gap is typically 0.6 to 1.1 eV too narrow, and can close.", "With spin–orbit coupling a gap in r²SCAN+rVV10 is usually too narrow, so it needn't be nearer the real one than the gap without."], "caution": "Some of these results are doubtful; see the notes after them.", "structure": {"cell": {"a": 19.234, "b": 5.514, "c": 7.237, "beta": 96.31}, "sites": [["Tl", "2a", 0, 0, 0], ["Tl", "4c", 0.1785, 0.5091, 0.2071], ["Cu", "2b", 0, 0.747, 0.5], ["Cu", "4c", 0.1263, 0.2452, 0.6808], ["Ta", "4c", 0.1317, 0.7449, 0.6911], ["S", "4c", 0.0383, 0.5094, 0.7564], ["S", "4c", 0.0945, 0.9798, 0.436], ["S", "4c", 0.1663, 1.0016, 0.9319], ["S", "4c", 0.2191, 0.4918, 0.6293]], "relaxed_in": "r²SCAN+rVV10", "starting_structure": "a calculated one from the Materials Project"}, "values": {"host_band_gap_eV": 2.62, "stable_charges": null, "transition_levels": [{"charges": "+1/0", "above_valence_band_eV": null, "below_conduction_band_eV": null}, {"charges": "0/-1", "above_valence_band_eV": null, "below_conduction_band_eV": null}], "formation_energy_with_fermi_level_at_valence_band_top_eV": {"+1": -0.64, "0": null, "-1": 3.64, "-2": 6.53, "-3": 9.37}, "formation_energy_with_fermi_level_in_mid_gap_eV": null, "growth_for_these_energies": {"favours_the_defect": "most", "chemical_potentials_from_elements_at_0_K_eV": {"Pb": -0.5, "Tl": -0.32}, "in_equilibrium_with": ["elemental Cu", "solid TlCu₂TaS₄ from the Materials Project", "solid PbS from the Materials Project", "solid Cu₂Ta₃S₆ from the Materials Project"]}, "unpaired_electrons": {"+1": 0, "0": 1, "-1": 0}}, "ground_state": {"method": "r²SCAN+rVV10", "program": "our DFT code", "energy_above_hull_meV_per_atom": 0, "magnetic_order": "none"}, "notes_on_the_results": {"notes": ["Aligned by the mean electrostatic potential, HSE06's valence-band top lies 0.49 eV below r²SCAN+rVV10's, and its conduction-band bottom 0.17 eV above r²SCAN+rVV10's, whose gap is 1.96 eV with the supercell's settings. These values leave out spin–orbit coupling, which narrows the ground state's gap by 0.22 eV. Unless it is said below, a deep level stays put while those edges move, so its depth changes by that edge's shift.", "At a charge of +1, it has 5 S at 2.80 to 3.18 Å, where Tl had 7 S at 3.07 to 3.59 Å (of which 2 S are now 3.93 to 3.99 Å away), and lies 0.7 Å off the site. At a charge of −1, it has 5 S at 2.90 to 3.54 Å, 1 Ta at 3.01 Å and 1 Cu at 3.28 Å, where Tl had 7 S at 3.07 to 3.59 Å (of which 2 S are now 3.64 to 4.07 Å away), and lies 0.8 Å off the site. At a charge of 0 the defect has the localised electron. 34% of its orbital is on one Pb, with 30% in all on two Ta, up to 5.0 Å away. The Pb's 4 bonds to S, of 2.80 to 3.02 Å, change by between −0.06 and +0.22 Å. The Pb moves 0.21 Å relative to those neighbours.", "At a charge of −3 it or the atoms near it can rearrange, but the best such structure that was found misses being stable by 0.49 eV where it comes nearest: it has 5 S at 2.85 to 3.50 Å and 2 Ta at 2.89 to 3.32 Å, where Tl had 7 S at 3.07 to 3.59 Å (of which 3 S are now 3.70 to 4.64 Å away), and lies 1.2 Å off the site, and one S atom has moved 0.7 Å away from the defect's site.", "The following capture's numbers are only for information, and aren't settled, since the energy of one of its two charges isn't. At a charge of 0 the defect can capture a hole from the valence-band top, which frees 2.07 eV. The atoms then move, by 4.5 amu^½ Å in mass-weighted distance, and give 0.25 eV to phonons, so the emission peaks at 1.81 eV. Of that relaxation, 0.14 eV is the correction for the cell's size, mostly for the ions' polarisation beyond it. The motion and its forces are only those within the cell. By the forces that set off that motion, the phonons' mean energy is 23 meV, and so the Huang–Rhys factor is 11. That makes the band 0.18 eV wide at half its height in the cold, and 0.28 eV at 300 K. The two states' parabolas cross 3.3 eV up, which is the classical barrier to capture without light. Any error in HSE06's gap passes into these energies.", "At a charge of 0 the electron is loosely trapped. In our tests such ones came out up to 1.1 eV deeper than in HSE06, so that charge's energy and levels aren't settled. That charge may be the lowest in mid-gap, so the energy there isn't settled.", "These numbers aren't settled, and are only for information. The charges that came out stable are +1, 0 and −1. With the Fermi level at the valence-band top, the formation energy came out at 1.43 eV at a charge of 0. A localised carrier's energy is from an orbital of the distorted cell without it, and moves with its band edge from r²SCAN to HSE06. Counted from the valence-band top, the runs put the level (+1/0) at 2.07 eV and the level (0/−1) at 2.21 eV. In mid-gap the formation energy came out at 0.67 eV.", "With the Fermi level less than 0.64 eV above the valence-band top its energy is below zero, so it would form until it had pushed the Fermi level back.", "At a charge of −2, where it isn't stable, the last carriers may be the band's own, which only so small a cell holds near the defect. Only the nearest neighbours are listed, so longer bonds may be left out. In such a compound of Tl, HSE06's gap may be too wide as well as too narrow, and the levels' depths err with it. The edges' error also passes into the formation energies of charged states, and of those with a shallow or localised carrier."], "on_the_method": {"known_error": "Twenty donors' levels were 0.15 eV from measured ones on average, but the seven deeper than 0.1 eV were 0.4 off and the worst 1.4; formation energies were 0.5 eV off for Schottky and Frenkel pairs, nearly all in halides, and a like calculation of neutral oxygen vacancies was 0.8 eV off."}}, "run_times": {"this_property": ["Our DFT code, r²SCAN single point (16 atoms, 30 k-points): 19 s on 4 vCPUs (AMD EPYC).", "Our DFT code, r²SCAN single point (16 atoms, 135 k-points): 12 s on 16 vCPUs (AMD EPYC).", "Our DFT code, r²SCAN single point with band energies, 2 runs (16 atoms, 30 k-points): 11 s (bands at 27 k-points) and 27 s (bands at 79 k-points) on 16 vCPUs (AMD EPYC).", "Our DFT code, HSE06 single point with band energies (16 atoms, 30 k-points, bands at 2 k-points): 3.1 min on 16 vCPUs (Intel Xeon).", "Our DFT code, r²SCAN single point with band energies (16 atoms, 48 k-points, bands at 4 k-points): 36 s on 4 vCPUs (Intel Xeon).", "Our DFT code, r²SCAN DFPT Γ-point phonons, permittivity and Born charges with their ground state (16 atoms, 48 k-points, further k-points of its own for the field's response): 2.4 min on 16 vCPUs (Intel Xeon).", "Our DFT code, r²SCAN DFPT Γ-point phonons with their ground state (16 atoms, 162 k-points): 4.1 min on 16 vCPUs (Intel Xeon).", "pydefect, finite-size charge corrections, 30 runs: 2 to 5 s each on 4 vCPUs (AMD EPYC), summing to 92 s.", "Its runs, timed or not, include those on the perfect crystal, and any on an element, but not those behind its hull of competing phases."]}}